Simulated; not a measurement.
{"step": "cyclo[C(CH2CH3)(O)CHCHCHCHCH]* → PhEt* + O*", "abbreviations": {"PhEt": "ethylbenzene, C8H10"}, "face": "Mo(321)", "about": "Part of a network of reactions for the thermal atomic layer deposition of Mo on itself. The slab was cut from the crystal at rev-vdW-DF2's lattice (a = 3.149 Å), and is 8.2 Å thick, with its lowest 45% of atoms held. It has narrow (110) terraces, between close-packed steps. In rev-vdW-DF2's tests of this slab with Cl, CO and an adatom, a finer k-mesh than the energies' moved an energy of adsorption by up to 0.02 eV (0.9%), a wider cell (where the site was the same) by 0.010 eV (0.5%), and more held layers by 0.007 eV (0.4%), where the percentages are of those energies' mean size.", "method": "Plane-wave PAW DFT in our DFT code. rev-vdW-DF2 made the structures and vibrations, from starts that learned potentials proposed, and r²SCAN+rVV10, optB88-vdW and RPBE are single points on those structures. optB88-vdW is close kin to rev-vdW-DF2, so their agreement shows little, and RPBE has no dispersion, so it binds large fragments too weakly. A star marks what is adsorbed. Each fragment is alone in its cell on a clean face, where a film that grows is crowded and rough. Energies are electronic, with no zero-point energy unless they say so. The slab is Mo66, with its lowest 30 atoms held, in a cell of 1.11 nm² by 27.5 Å, with a dipole correction. Its k-mesh is 2×2 shifted for structures and 3×3 for energies, which are extrapolated from a Gaussian smearing of 0.2 eV. Each energy had a search for lower electronic states. rev-vdW-DF2's also tested for a magnet, and the other methods have spin only where it found one. Wavenumbers are with the slab held still, so by the reduced mass the stretch of a bond to one of its atoms is too low, by up to about half where that atom is much the lighter. Reactants and products are each at their lowest found, and apart, from runs that aren't among those timed here. Atoms count as bonded within 1.22 times the sum of their covalent radii plus 0.1 Å, and hollows of different stacking aren't told apart.", "search": "The learned potential PET-MAD began 18 scans and 40 guesses with the bonds half made, and refined the lowest, which it also tried at 24 other places. Another learned potential climbed from 32 copies of the lowest tops. DFT tried 4 of the lowest paths, and a lower one may exist. Moves between sites and conformers are taken to be faster than the step. One calculator jumped between all these structures, which is the likely cause of any warning on its trajectory's energy.", "known_errors": ["Against 15 barriers of small molecules on Ru, Rh, Ir and NiAl, derived from measurements (three are those of functionals that match molecular beams, one of them RPBE), the mean absolute error was 0.41 eV (46% of the mean size) in rev-vdW-DF2, 0.50 (55%) in r²SCAN+rVV10, 0.35 (39%) in optB88-vdW and 0.16 (18%) in RPBE. On average rev-vdW-DF2 put the 7 from the gas 0.56 eV (77%) too low, the 5 splittings on the surface 0.29 eV (31%) too low and the 3 recombinations 0.28 eV (22%) too high. In rev-vdW-DF2, 29 differences between them of over 0.2 eV (0.87 on average) were 58% off, and 86% had the right sign. So rev-vdW-DF2 missed our pass mark (0.2 eV and 25%, with differences under 50% off and 85% right in sign). RPBE met it. Trends between faces are barely tested. No measured case had a halogen, a precursor or a large ligand, or was on Mo or a silicide.", "A random 162 steps were searched again on PET-MAD alone, about three times as hard and from another seed. In rev-vdW-DF2 its top was over 0.1 eV lower (about 14% of a typical barrier) in 24, and that much higher in 11. Only 10 of the lower ones were converged saddles that lead to the products, and those were at most 0.5 eV lower.", "As a test of the program alone, VASP made r²SCAN+rVV10 single points on the same structures for 1099 steps of smaller fragments without spin. Its barriers differed from our DFT code's by a mean 0.004 eV (0.6% of their mean size), and by at most 0.03."], "outcome": "The top is a saddle that was converged on DFT's forces, with a negative curvature along its mode. DFT relaxations from its two sides gave the structures before and after it. Those could stop at 0.05 eV/Å, so either may be a shelf and no true minimum.", "top_above_the_reactants_eV": {"rev-vdW-DF2": 0.25, "r²SCAN+rVV10": 0.34, "optB88-vdW": 0.21, "RPBE": 0.53, "range": "0.32 eV, 96% of their mean size (0.13 eV without RPBE)"}, "reaction_energy_eV": {"rev-vdW-DF2": -1.53, "r²SCAN+rVV10": -1.63, "optB88-vdW": -1.5, "RPBE": -1.49, "range": "0.14 eV, 9% of their mean size (0.13 eV without RPBE)", "signs": "agree"}, "rates": {"about": "By transition-state theory, at kT/h over the highest in free energy of the top and the two sides, with no tunnelling, diffusion or count of equivalent paths. Where two fragments meet, a constant is per site, and is to be multiplied by both coverages. The adsorbate's atoms vibrate harmonically on a rigid slab, with imaginary modes and those under 50 cm⁻¹ raised to that, which understates the entropy of what is loosely bound.", "°C": [200, 300, 400], "forward": {"rev-vdW-DF2_zero_point_change_to_the_top_eV": -0.04, "rev-vdW-DF2_prefactor_over_the_top_at_300_°C_per_s": "3.5e+12", "log10_rate_constant_per_s": {"rev-vdW-DF2": [10.3, 10.7, 11.0], "r²SCAN+rVV10": [9.3, 9.9, 10.3], "optB88-vdW": [10.6, 11.0, 11.2], "RPBE": [7.2, 8.2, 8.9], "range": [3.4, 2.8, 2.3], "range_without_RPBE": [1.3, 1.1, 0.9]}}, "backward": {"rev-vdW-DF2_zero_point_change_to_the_top_eV": 0.01, "rev-vdW-DF2_prefactor_over_the_top_at_300_°C_per_s": "2.2e+12", "log10_rate_constant_per_s": {"rev-vdW-DF2": [-6.7, -3.4, -1.1], "r²SCAN+rVV10": [-8.8, -5.1, -2.5], "optB88-vdW": [-6.1, -2.9, -0.6], "RPBE": [-9.4, -5.6, -2.9], "range": [3.3, 2.7, 2.3], "range_without_RPBE": [2.7, 2.2, 1.9]}}}, "in_rev-vdW-DF2": {"apart": {"cyclo[C(CH2CH3)(O)CHCHCHCHCH]*": "C to 1 Mo (×5); O to 2 Mo; C to 2 Mo", "PhEt*": "C to 1 Mo (×3); H to 1 Mo; C to 2 Mo (×4)", "O*": "O to 3 Mo"}, "along_the_path": {"before": {"eV_against_the_top_on_the_structures_mesh": -0.07, "parting_C8–O9_Å": 1.53, "bonded": "O to 3 Mo; C to 1 Mo (×3); C to 2 Mo (×2)"}, "top": {"eV_against_the_top_on_the_structures_mesh": 0.0, "parting_C8–O9_Å": 1.81, "bonded": "O to 3 Mo; C to 1 Mo (×3); C to 2 Mo (×2)"}, "after": {"eV_against_the_top_on_the_structures_mesh": -1.44, "parting_C8–O9_Å": 3.3, "bonded": "C to 1 Mo (×2); O to 3 Mo; C to 2 Mo (×4)"}}, "at_the_top": {"bonds_to_the_slab_Å": {"O9–Mo(s)": [2.1, 2.15, 2.15], "C10–Mo(s)": [2.25], "C12–Mo(s)": [2.4, 2.55], "C14–Mo(s)": [2.23], "C16–Mo(s)": [2.52, 2.55], "C18–Mo(s)": [2.26]}, "own_bonds_Å": {"C1–C5": 1.53, "C5–C8": 1.52, "C8–C10": 1.47, "C10–C12": 1.49, "C12–C14": 1.46, "C14–C16": 1.44, "C8–C18": 1.48, "C16–C18": 1.47}, "bader_charge_e": -1.74, "bader_charges_e": {"C1": 0.03, "C5": 0.07, "C8": 0.19, "O9": -1.03, "C10": -0.2, "C12": -0.26, "C14": -0.2, "C16": -0.19, "C18": -0.2}, "work_function_eV": {"clean": 4.45, "with_it": 3.85}, "d_band_centre_of_the_bonded_atoms_when_clean_eV": -0.18, "largest_move_of_a_slab_atom_Å": 0.14, "wavenumbers_cm-1": "281i 66 101 124 148 211 219 227 267 296 303 378 404 427 484 505 515 558 626 673 721 761 782 793 827 864 885 919 938 975 1023 1032 1071 1093 1109 1206 1237 1250 1288 1295 1323 1339 1359 1364 1420 1443 1452 2824 2905 2946 2950 2985 3003 3011 3013 3016 3033", "structure_Å": "C1 0.00 0.00 4.29; H2 -0.45 -0.43 5.19; H3 1.08 -0.18 4.33; H4 -0.17 1.09 4.30; C5 -0.61 -0.63 3.03; H6 -1.70 -0.47 3.02; H7 -0.44 -1.73 3.04; C8 -0.02 -0.05 1.76; O9 -0.98 -1.08 0.63; C10 -0.36 1.34 1.45; H11 -1.36 1.66 1.77; C12 0.69 2.37 1.61; H13 0.32 3.33 2.05; C14 2.05 2.00 2.02; H15 2.58 2.59 2.77; C16 2.41 0.62 1.80; H17 3.33 0.25 2.26; C18 1.40 -0.40 1.47; H19 1.68 -1.41 1.78; Mo(s) -0.82 -0.47 -1.43; Mo(s) -0.81 -3.12 -0.02; Mo(s) -2.99 -1.23 0.05; Mo(s) 0.08 1.96 -0.67; Mo(s) 1.01 4.34 0.02; Mo(s) 3.03 2.37 0.04; Mo(s) 2.11 0.01 -0.63"}}, "run_times": ["a search for a fragment's poses with the learned potential PET-MAD (85 atoms): 673 s on 16 vCPUs (AMD EPYC).", "a search for a step's saddles with the learned potential PET-MAD (85 atoms): 735 s on 16 vCPUs (AMD EPYC).", "rev-vdW-DF2 search for a saddle and its ends in our DFT code, with the learned potential PET-MAD choosing the steps, 2 runs (85 atoms): 2,348 to 3,974 s each on 16 vCPUs (Intel Xeon).", "rev-vdW-DF2 relaxation of a slab in our DFT code (66 atoms): 29 s on 16 vCPUs (AMD EPYC).", "rev-vdW-DF2 single point on a slab in our DFT code, with a search for lower electronic states, 3 runs (66 to 85 atoms): 27 to 1,190 s each on 16 vCPUs (AMD EPYC, Intel Xeon).", "r²SCAN+rVV10 single point on a slab in our DFT code, with a search for lower electronic states, 2 runs (66 to 85 atoms): 185 to 204 s each on 16 vCPUs (AMD EPYC).", "optB88-vdW single point on a slab in our DFT code, with a search for lower electronic states, 2 runs (66 to 85 atoms): 40 to 243 s each on 16 vCPUs (AMD EPYC, Intel Xeon).", "RPBE single point on a slab in our DFT code, with a search for lower electronic states, 2 runs (66 to 85 atoms): 35 to 100 s each on 16 vCPUs (AMD EPYC, Intel Xeon).", "searches for saddles and their ends with a learned potential, and not DFT (85 atoms): 17 s on one shared H100.", "rev-vdW-DF2 force constants of an adsorbate by finite differences in our DFT code, 4 runs (85 atoms): 373 to 1,355 s each on 16 vCPUs (AMD EPYC, Intel Xeon)."]}